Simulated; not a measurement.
{"formula": "NbSe2ICl", "space_group": "P-1", "property": "orbital make-up of the electronic states", "method": {"name": "r²SCAN+rVV10, with Löwdin's projections of the states", "program": "our DFT code", "known_error": "In our tests on 61 crystals, our DFT code and VASP agreed within 0.05 eV on a centre and 1 point on a share nine times in ten, but another choice of orbitals often changes a share by 10 to 60% of itself, and typically moves a centre by 0.1 eV, or by 0.3 for an early metal's d and 0.7 for a metal's p."}, "notes": ["Our DFT code projects the states on free atoms' orbitals, made orthogonal by Löwdin's method, and our own script averages over energy, so counts and shares are approximate.", "A shell's centre is the mean energy of the middle 80% of its filled states, over all its element's atoms, and its marks are the means around their 10% and 90% points. Its count includes its share of the bonds, so a formally empty shell has one too.", "Energies are from the valence-band top, and states are counted down to −17 eV. A shell may have gaps between its marks, so its centre is a mean and needn't be a level. Weight in a distant band can pull a mark far out, and the centre too.", "The shares of the highest filled and the lowest empty state are means over any states that are degenerate with them. Those within 0.3 eV can differ, since a flatter band nearby can outweigh that state.", "The rest of the states lies in shells that aren't named, such as most elements' outer s, or in no orbital, as between the atoms. Most metals' empty p shells aren't projected on, so their neighbours' counts and shares take in part of that weight.", "These states are calculated without spin–orbit coupling, which would split I 5p and Se 4p.", "The remaining notes are on the crystal's structure and ground state.", "The gap in r²SCAN+rVV10 is typically 20 to 30% too narrow, by our tests."], "structure": {"cell": {"a": 6.619, "b": 6.78, "c": 7.32, "alpha": 72.36, "beta": 68.05, "gamma": 62.85}, "sites": [["Nb", "2i", 0.2499, 0.1119, 0], ["Se", "2i", 0.3947, 0.9556, 0.3249], ["Se", "2i", 0.4565, 0.2689, 0.129], ["I", "2i", 0.1693, 0.5634, 0.744], ["Cl", "2i", 0.0104, 0.8653, 0.2097]], "relaxed_in": "r²SCAN+rVV10", "starting_structure": "a calculated one, made by putting other elements into a structure from the Materials Project or the Crystallography Open Database and relaxing it with the learned potential PET-OMat"}, "values": {"filled_shells": {"Nb 4d": {"electrons_per_atom": 4.0, "centre_eV": null, "lower_mark_eV": null, "upper_mark_eV": -0.2}, "Se 4p": {"electrons_per_atom": 4.1, "centre_eV": -3.64, "lower_mark_eV": -6.5, "upper_mark_eV": -1.2}, "I 5p": {"electrons_per_atom": 5.2, "centre_eV": -2.34, "lower_mark_eV": -4.6, "upper_mark_eV": -1.0}, "Cl 3p": {"electrons_per_atom": 5.4, "centre_eV": -3.73, "lower_mark_eV": -5.3, "upper_mark_eV": -1.9}}, "shares_within_0.3_eV_of_the_valence_band_top_percent": {"Nb 4d": 65, "Se 4p": 13, "I 5p": 12, "Cl 3p": 7, "the rest": 2}, "shares_within_0.3_eV_of_the_conduction_band_bottom_percent": {"Se 4p": 60, "Nb 4d": 31, "I 5p": 2, "Cl 3p": 1, "the rest": 7}, "shares_of_the_highest_filled_state_percent": {"Nb 4d": 48, "I 5p": 32, "Se 4p": 18, "the rest": 2}, "shares_of_the_lowest_empty_state_percent": {"Se 4p": 50, "Nb 4d": 42, "Cl 3p": 1, "I 5p": 1, "the rest": 7}}, "ground_state": {"method": "r²SCAN+rVV10", "program": "our DFT code", "energy_above_hull_meV_per_atom": 5, "magnetic_order": "none"}, "notes_on_the_results": {"notes": ["Part of Nb 4d lies far down, among the s bands, which pull its lower mark down to −8.8 eV, and can pull its centre too, which comes out at −2.84 eV, so neither is given as a value."]}, "run_times": {"this_property": ["Our DFT code, r²SCAN+rVV10 single point with density of states (10 atoms, 100 k-points, 900-point k-mesh for the density of states): 75 s on 16 vCPUs (Intel Xeon)."]}}